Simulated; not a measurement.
{"formula": "PdPt3", "space_group": "I4/mmm", "property": "orbital make-up of the electronic states", "method": {"name": "r²SCAN, with Löwdin's projections of the states", "program": "our DFT code", "known_error": "In our tests on 61 crystals, our DFT code and VASP agreed within 0.05 eV on a centre and 1 point on a share nine times in ten, but another choice of orbitals often changes a share by 10 to 60% of itself, and typically moves a centre by 0.1 eV, or by 0.3 for an early metal's d and 0.7 for a metal's p."}, "notes": ["Our DFT code projects the states on free atoms' orbitals, made orthogonal by Löwdin's method, and our own script averages over energy, so counts and shares are approximate.", "A shell's centre is the mean energy of the middle 80% of its filled states, over all its element's atoms, and its marks are the means around their 10% and 90% points. Its count includes its share of the bonds, so a formally empty shell has one too.", "Energies are from the Fermi level, and states are counted down to −12 eV. A shell may have gaps between its marks, so its centre is a mean and needn't be a level. Weight in a distant band can pull a mark far out, and the centre too.", "Densities of states are of both spins, and are converged to about 5%, except beside narrow peaks and in dips. Those at the Fermi level are averaged over about 0.1 eV, so beside a steep edge they take in its tail.", "The rest of the states lies in shells that aren't named, such as most elements' outer s, or in no orbital, as between the atoms. Most metals' empty p shells aren't projected on, so their neighbours' counts and shares take in part of that weight.", "These states are calculated without spin–orbit coupling, which would split Pt 5d."], "caution": "The crystal's structure or ground state is in some doubt; see the notes after the results.", "structure": {"cell": {"a": 3.936, "c": 7.845}, "sites": [["Pd", "2a", 0, 0, 0], ["Pt", "2b", 0, 0, 0.5], ["Pt", "4d", 0, 0.5, 0.25]], "relaxed_in": "r²SCAN", "starting_structure": "a calculated one from the Materials Project"}, "values": {"filled_shells": {"Pd 4d": {"electrons_per_atom": 9.2, "centre_eV": -2.9, "lower_mark_eV": -5.6, "upper_mark_eV": -0.6}, "Pt 5d": {"electrons_per_atom": 8.9, "centre_eV": -3.31, "lower_mark_eV": -5.9, "upper_mark_eV": -0.6}}, "states_at_the_fermi_level_per_eV_per_atom": 1.41, "mean_states_per_eV_per_atom_in_ranges_from_the_fermi_level": {"−1.5 to 0 eV": 1.38, "−0.3 to 0 eV": 1.62, "0 to 0.3 eV": 1.28, "0 to 1.5 eV": 0.55}, "shares_at_the_fermi_level_percent": {"Pt 5d": 75, "Pd 4d": 21, "the rest": 4}, "states_at_the_fermi_level_per_eV_per_atom_of_its_element": {"Pd 4d": 1.18, "Pt 5d": 1.42}}, "ground_state": {"method": "r²SCAN", "program": "our DFT code", "energy_above_hull_meV_per_atom": 0, "magnetic_order": "ferromagnetic"}, "notes_on_the_results": {"notes": ["Within 1.5 eV of the Fermi level the density of states, per eV and atom and averaged over about 0.1 eV, is highest (1.73) at −0.30 eV. Within 1.5 eV of the Fermi level it is lowest (0.25) at +1.05 eV.", "The remaining notes are on the crystal's structure and ground state.", "DFT often gives a metal weak moments that the real one lacks, so this one's may not be real.", "The moments vanish in a run with spin–orbit coupling, so the magnetic order that is given may exist only without it."]}, "run_times": {"this_property": ["Our DFT code, r²SCAN single point with density of states, 2 runs (4 atoms, 19×19×19 k-mesh for the density of states, spin-polarised): 19 s (10×10×10 k-mesh) and 25 s (15×15×15 k-mesh) on 16 vCPUs (AMD EPYC)."]}}